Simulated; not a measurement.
{"formula": "Rb2PoBr6", "space_group": "I4/m", "property": "effective masses", "method": {"name": "r²SCAN+rVV10 without spin–orbit coupling or phonons, as the bare bands' conductivity masses, averaged over each edge's carriers at 300 K", "program": "The DFT code and BoltzTraP2 26.3.1", "known_error": "Without spin–orbit coupling, masses in compounds of Tl, Pb, Bi, Po or At can be far off, and in our tests on two lead chalcogenides were about four times the measured ones or more."}, "notes": ["A carrier's mass is the harmonic mean over directions.", "The distance to the next band is the least at one k-point, among the states within 0.1 eV of the edge.", "Spin–orbit coupling on its heavy atoms can change the masses markedly.", "Coordinates of k are in the reciprocal axes of the conventional cell.", "The remaining notes are on the crystal's structure and ground state.", "Nearly all the compounds of Po from which the hull is built are copies of like elements' compounds, so a missing competing phase is likelier than usual.", "Without spin–orbit coupling, the gap in r²SCAN+rVV10 of a compound of Pb, Bi or Po can be far wider than the real one, as it is in PbTe and Bi₂Te₃.", "With spin–orbit coupling a gap in r²SCAN+rVV10 is usually too narrow, so it needn't be nearer the real one than the gap without."], "caution": "Some of these results are doubtful; see the notes after them.", "structure": {"cell": {"a": 7.51, "c": 11.175}, "sites": [["Rb", "4d", 0, 0.5, 0.25], ["Po", "2a", 0, 0, 0], ["Br", "4e", 0, 0, 0.2481], ["Br", "8h", 0.2118, 0.3008, 0]], "relaxed_in": "r²SCAN+rVV10", "starting_structure": "a calculated one, made by putting other elements into a structure from the Materials Project or the Crystallography Open Database, with its cell estimated from like compounds, by learned potentials and a fit to DFT's volumes"}, "values": {"electron_mass_mₑ": 0.56, "electron_masses_by_direction_mₑ": {"in the ab plane": 0.59, "along c": 0.52}, "electron_density_of_states_mass_mₑ": 1.4, "effective_density_of_conduction_states_at_300_K_per_cm3": 4.4e+19, "conduction_bottom_at": "zone-boundary point k = (0.5, 0, 0.5)", "distance_to_the_next_conduction_band_eV": 0.76, "hole_mass_mₑ": 1.9, "hole_masses_by_direction_mₑ": {"in the ab plane": 1.3, "along c": 13}, "hole_density_of_states_mass_mₑ": 4.0, "effective_density_of_valence_states_at_300_K_per_cm3": 2e+20, "valence_top_at": "zone-boundary point k = (0.5, 0.5, 0.5)", "distance_to_the_next_valence_band_eV": 0.19}, "ground_state": {"method": "r²SCAN+rVV10", "program": "dft", "energy_above_hull_meV_per_atom": 0, "magnetic_order": "none"}, "notes_on_the_results": {"notes": ["With spin–orbit coupling the conduction bottom is at Γ, so the electrons' masses may differ from these."]}, "run_times": {"this_property": ["r²SCAN+rVV10 single point with band energies, 2 runs (9 atoms, 3×3×3 k-mesh): 20 s (bands at 8 k-points) and 30 s (bands at 34 k-points) on 4 vCPUs (Intel Xeon).", "r²SCAN+rVV10 single point with band energies, 4 runs (9 atoms, 3×3×3 k-mesh): from 10 s (bands at 237 k-points) to 50 s (bands at 320 k-points) on 16 vCPUs, summing to 1.9 min.", "BoltzTraP2, band interpolation and Boltzmann transport (9 atoms, 6 bands, 507 irreducible k-points): 18 s on 4 vCPUs (AMD EPYC).", "Together these used 35 vCPU-minutes."]}}